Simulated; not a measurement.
{"formula": "TmCuB5O10", "space_group": "Ibam", "property": "band gap and magnetic moments under pressure", "method": {"name": "r²SCAN, from cells of slightly less and more volume with the shape and atoms relaxed, at 0 K", "program": "our DFT code", "known_error": "In our tests of r²SCAN on nine mostly stiff crystals without moments, the gap's dE/d ln V was on average 1.0 eV from the measured one and its dE/dP 7 meV per GPa, though a soft crystal's error per GPa can be many times that, and those tests say nothing of a magnet's slopes; none of those tests used our PAW files with 4f in the core."}, "notes": ["With 4f held in the core, the band edges are those of the other electrons, and the real crystal may have a 4f level between them.", "The remaining notes are on the crystal's structure and ground state.", "Tm is calculated as trivalent, with its 4f electrons held in the core, so their moment and levels are left out. Its PAW file is pslibrary's, regenerated with an added f projector that was set by agreement with VASP.", "Tm's empty 4f level may really lie below the conduction band, and narrow the gap.", "r²SCAN can choose the wrong magnetic order, or give one to a crystal that really has none."], "caution": "Some of these results are doubtful; see the notes after them.", "values": {"gap_slope_with_pressure_meV_per_GPa": -9.1, "gap_slope_with_log_volume_eV": 1.0, "least_direct_gap_slope_with_log_volume_eV": 1.01, "log_moment_slope_with_log_volume": 0.06, "hydrostatic_bulk_modulus_GPa": 110}, "structure": {"cell": {"a": 6.164, "b": 8.478, "c": 12.6}, "sites": [["Tm", "4a", 0, 0, 0.25], ["Cu", "4c", 0, 0, 0], ["B", "4b", 0.5, 0, 0.25], ["B", "16k", 0.1175, 0.308, 0.0992], ["O", "8j", 0.1486, 0.3751, 0], ["O", "16k", 0.0639, 0.1556, 0.1119], ["O", "16k", 0.1513, 0.4052, 0.1863]], "relaxed_in": "r²SCAN", "starting_structure": "a measured one from the Crystallography Open Database"}, "ground_state": {"method": "r²SCAN", "program": "our DFT code", "energy_above_hull_meV_per_atom": 22, "band_gap_eV": 1.76, "magnetic_order_without_4f_moments": "ferromagnetic", "kind_of_order_is_decided_in_this_method": false}, "notes_on_the_results": {"notes": ["With 2% less and more volume (steps of 0.02 in ln V), and the shape and atoms relaxed, in the same magnetic order, the pressure changes by +2.35 and −2.06 GPa, which is a bulk modulus of 110 GPa. Each 1% of volume changes a by 0.78%, b by 0.12% and c by 0.10%.", "The r²SCAN gap changes by −17 meV when squeezed and by +23 meV when stretched, so dE/d ln V is 1.00 eV and dE/dP is −9.1 meV per GPa.", "The least direct gap changes by −18 meV when squeezed and by +23 meV when stretched, so its dE/d ln V is 1.01 eV and its dE/dP is −9.2 meV per GPa.", "The integral of the spin density's size, which is 0.07 μB per atom, changes by −0.12% when squeezed and by +0.13% when stretched, so d ln m/d ln V is 0.06. The net moment doesn't change.", "A slope of under 1 eV in the volume is within the method's error, so even its sign is unsure.", "The remaining notes are on the crystal's structure and ground state.", "The crystal's relaxation began in space group Iba2 with 34 atoms in the primitive cell, and ended within 0.03 Å of the higher symmetry of space group Ibam.", "The magnetic order is undecided, since the lowest states are too close to rank with confidence.", "The gap depends on the order: in r²SCAN and on the same k-points, another state, with opposed spins and no net moment, has a gap that is 0.12 eV wider.", "Without a U, the gap in r²SCAN of a compound with moments on an open d shell can be several times too narrow."]}, "run_times": {"this_property": ["Our DFT code, r²SCAN relaxation in a fixed cell, 6 runs (34 atoms, 135 k-points, spin-polarised): from 39 s (1 step) to 91 s (5 steps) on 16 vCPUs (AMD EPYC), summing to 6.6 min.", "Our DFT code, r²SCAN single point with band energies, 3 runs (34 atoms, 135 k-points, bands at 39 k-points, spin-polarised): 16 to 41 s each on 16 vCPUs (AMD EPYC), summing to 85 s.", "Together these used 2.1 vCPU-hours."]}}